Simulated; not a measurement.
{"step": "C2* → 2 C*", "covered_by": "I*, 3 in the cell, or 3.3 a nm²", "face": "CoAl(110)", "about": "Part of a network of reactions for the thermal atomic layer deposition of CoAl on itself. The slab was cut from the crystal at rev-vdW-DF2's lattice (a = 2.839 Å), and is 6.2 Å thick, with its lowest 50% of atoms held and Al and Co outermost. It's the face that NiAl and RhAl have lowest in rev-vdW-DF2, and its surface energy is 5% above that of CoAl's own lowest, (210), at the middle of the film's range of chemical potentials. In rev-vdW-DF2's tests of this slab with Cl, CO and an adatom, a finer k-mesh than the energies' moved an energy of adsorption by up to 0.02 eV (0.8%), a wider cell (where the site was the same) by 0.006 eV (0.3%), and more held layers by 0.04 eV (1.9%), where the percentages are of those energies' mean size. The clean slab has no moment in rev-vdW-DF2, but r²SCAN+rVV10 has a magnetic state that is 41 meV an atom lower, which isn't used.", "method": "Plane-wave PAW DFT in our DFT code. rev-vdW-DF2 made the structures and vibrations, from starts that learned potentials proposed, and r²SCAN+rVV10, optB88-vdW and RPBE are single points on those structures. optB88-vdW is close kin to rev-vdW-DF2, so their agreement shows little. RPBE has no dispersion, so it binds large fragments too weakly, to the slab and to each other. A star marks what is adsorbed. Energies are electronic, with no zero-point energy unless they say so. PET-MAD ran with D3 dispersion. The slab is Al32Co32, with its lowest 32 atoms held, in a cell of 0.91 nm² by 22.5 Å, with a dipole correction. Its k-mesh is 2×2 shifted for structures and 3×3 shifted for energies, which are extrapolated from a Gaussian smearing of 0.2 eV. Each energy had a search for lower electronic states. rev-vdW-DF2's also tested for a magnet, and the other methods have spin only where it found one. In a bond or a structure the slab's atoms are marked (s) and the layer's (l), and z is from the slab's highest atom under the layer alone. Atoms count as bonded within 1.22 times the sum of their covalent radii plus 0.1 Å, and hollows of different stacking aren't told apart. Wavenumbers are with the slab held still, so by the reduced mass the stretch of a bond to one of its atoms is too low, by up to about half where that atom is much the lighter. The layer is held still too, so the stretch of a heavy atom's bond to one of its light atoms can be several times too low. The layer's copies are spectators, and whatever the equation names is added to them. Every structure has that same count, which stay whole on the slab but are arranged anew, and its energy is taken against the layer alone, as its own search arranged it, which needn't be the lowest way. What is added can squeeze the spectators into the rest of a small cell, which can cost more than on a wide face at this coverage. Only a metal atom that is added, bare or in a complex, may bond to spectators, and not if one of its ligands is their like. Any other bond to one counts as another species, and so as another step. Whether such a layer would form, or last at a process's temperature, isn't tested here. Each reactant and product is at its lowest found, in a cell of its own with the whole layer.", "the_layer_alone_in_rev-vdW-DF2": {"copies_by_their_bonds": {"I to 2 Al and 2 Co": 3}}, "search": "The learned potential PET-MAD began 18 scans and 40 guesses with the bonds half made, tried tops in 112 further arrangements of the spectators, and refined the lowest. DFT tried 3 of its lowest paths, and a lower one may exist. Moves between sites, of the spectators too, are taken to be faster than the step.", "known_errors": ["Against 15 barriers of small molecules on Ru, Rh, Ir and NiAl, derived from measurements (three are those of functionals that match molecular beams, one of them RPBE), the mean absolute error was 0.41 eV (46% of the mean size) in rev-vdW-DF2, 0.50 (55%) in r²SCAN+rVV10, 0.35 (39%) in optB88-vdW and 0.16 (18%) in RPBE. On average rev-vdW-DF2 put the 7 from the gas 0.56 eV (77%) too low, the 5 splittings on the surface 0.29 eV (31%) too low and the 3 recombinations 0.28 eV (22%) too high. In rev-vdW-DF2, 29 differences between them of over 0.2 eV (0.87 on average) were 58% off, and 86% had the right sign. So rev-vdW-DF2 missed our pass mark (0.2 eV and 25%, with differences under 50% off and 85% right in sign). RPBE met it. Trends between faces are barely tested. No measured case had a halogen, a precursor or a large ligand, or was on Mo or a silicide.", "No measured case had B, Si, P, a bare cluster or a C–C scission, and the error in an energy of formation grows with each atom.", "That check is of clean faces. Among spectators only two values were checked, water's binding among O on Ru and CO's barrier to burning among O on Rh (with 0.44 of a layer, against the measured 0.5), and the mean absolute error was 0.18 eV (20% of the mean size) in rev-vdW-DF2, 0.33 (37%) in r²SCAN+rVV10, 0.18 (21%) in optB88-vdW and 0.27 (30%) in RPBE. These are too few for a pass.", "A lower arrangement may exist. A fragment that is no step's reactant has seldom had such a start.", "Of 161 random states and tops on covered faces, a search twice as long from another seed found one lower by over 0.1 eV for 29 (18%), by 1.12 eV at most, and only a higher one for 25. It found one for 1 of the 2 that had none.", "In 14 random cases with no spin in the narrower cells, VASP's r²SCAN+rVV10 gave the saddles' heights over their two ends within 0.008 eV of this program's on average (1.0% of their mean size), and 0.04 eV at worst."], "outcome": "The top is a saddle that was converged on DFT's forces, with a negative curvature along its mode. DFT relaxations from its two sides gave the structures before and after it. Those could stop at 0.05 eV/Å, so either may be a shelf and no true minimum.", "top_above_the_reactants_eV": {"covered": {"rev-vdW-DF2": 1.86, "r²SCAN+rVV10": 1.86, "optB88-vdW": 1.98, "RPBE": 2.25, "range": "0.39 eV, 20% of their mean size (0.12 eV without RPBE)"}, "clean": {"rev-vdW-DF2": 1.18, "r²SCAN+rVV10": 1.17, "optB88-vdW": 1.28, "RPBE": 1.53}}, "top_above_the_products_eV": {"covered": {"rev-vdW-DF2": 2.09, "r²SCAN+rVV10": 2.35, "optB88-vdW": 2.04, "RPBE": 2.18, "range": "0.31 eV, 14% of their mean size (0.31 eV without RPBE)"}, "clean": {"rev-vdW-DF2": 1.68, "r²SCAN+rVV10": 1.94, "optB88-vdW": 1.67, "RPBE": 1.73}}, "reaction_energy_eV": {"covered": {"rev-vdW-DF2": -0.23, "r²SCAN+rVV10": -0.49, "optB88-vdW": -0.06, "RPBE": 0.08, "range": "0.57 eV, 265% of their mean size (0.43 eV without RPBE)", "signs": "differ, but only by RPBE's"}, "clean": {"rev-vdW-DF2": -0.5, "r²SCAN+rVV10": -0.77, "optB88-vdW": -0.38, "RPBE": -0.2}}, "rise_of_the_top_from_the_clean_face_eV": {"rev-vdW-DF2": 0.56, "r²SCAN+rVV10": 0.49, "optB88-vdW": 0.58, "RPBE": 0.62, "range": "0.13 eV, 23% of their mean size (0.09 eV without RPBE)", "signs": "agree"}, "rates": {"about": "By transition-state theory, at kT/h over the highest in free energy of the top and the two sides, with no tunnelling, diffusion or count of equivalent paths. Where two fragments meet, a constant is per site, and is to be multiplied by both coverages. The adsorbate's atoms vibrate harmonically on a rigid slab, with imaginary modes and those under 50 cm⁻¹ raised to that, which understates the entropy of what is loosely bound. They leave out the layer's own vibrations and the entropy of its arrangements.", "°C": [200, 300, 400], "forward": {"rev-vdW-DF2_zero_point_change_to_the_top_eV": -0.03, "rev-vdW-DF2_prefactor_over_the_top_at_300_°C_per_s": "4.5e+12", "log10_rate_constant_per_s": {"rev-vdW-DF2": [-6.8, -3.4, -1.0], "r²SCAN+rVV10": [-6.8, -3.4, -1.0], "optB88-vdW": [-8.1, -4.4, -1.9], "RPBE": [-11.0, -6.9, -3.9], "range": [4.2, 3.5, 2.9], "range_without_RPBE": [1.3, 1.0, 0.9]}}, "backward": {"rev-vdW-DF2_zero_point_change_to_the_top_eV": -0.05, "rev-vdW-DF2_prefactor_over_the_top_at_300_°C_per_s": "1.2e+13", "log10_rate_constant_per_s": {"rev-vdW-DF2": [-8.7, -4.8, -2.1], "r²SCAN+rVV10": [-11.4, -7.1, -4.1], "optB88-vdW": [-8.2, -4.4, -1.8], "RPBE": [-9.6, -5.6, -2.8], "range": [3.2, 2.7, 2.3], "range_without_RPBE": [3.2, 2.7, 2.3]}}}, "in_rev-vdW-DF2": {"apart": {"C2*": "C to 1 Al and 2 Co (×2)", "C*": "C to 3 Al and 2 Co"}, "along_the_path": {"before": {"eV_against_the_top_on_the_structures_mesh": -0.91, "parting_C1–C2_Å": 1.43, "bonded": "C to 2 Al and 4 Co; C to 2 Al and 3 Co"}, "top": {"eV_against_the_top_on_the_structures_mesh": 0.0, "parting_C1–C2_Å": 1.97, "bonded": "C to 3 Al and 2 Co; C to 2 Al and 3 Co"}, "after": {"eV_against_the_top_on_the_structures_mesh": -0.42, "parting_C1–C2_Å": 2.79, "bonded": "C to 3 Al and 2 Co; C to 2 Al and 3 Co"}}, "at_the_top": {"bonds_to_the_slab_Å": {"C1–Co(s)": [1.75, 1.77], "C1–Al(s)": [2.07, 2.19, 2.33], "C2–Co(s)": [1.89, 1.98, 1.99], "C2–Al(s)": [1.91, 1.94]}, "bader_charge_e": "not given, as its basins were doubtful", "work_function_eV": {"the_layer_alone": 4.6, "with_it": 4.4}, "wavenumbers_cm-1": "162 342 370 521 803 849", "to_the_nearest_spectators_Å": ["C2–I(l) 3.62", "C1–I(l) 5.19", "C2–I(l) 5.32"], "structure_Å": "C1 0.00 0.00 0.25; C2 -1.95 -0.06 -0.05; Al(s) 0.23 -0.04 -2.07; Al(s) -1.24 1.66 0.38; Al(s) 1.80 -1.19 -0.06; Co(s) -0.76 -1.52 -0.22; Co(s) 1.11 1.30 -0.13; Co(s) -2.22 -0.09 -2.02; Al(s) -3.17 -1.56 0.05; Co(s) -3.66 0.93 -0.10; I(l) -4.84 0.04 2.12; I(l) 1.79 -4.49 2.13; I(l) -2.94 -4.83 2.09"}}, "doubts": ["Some of these results are doubtful; see the notes after them."], "notes_on_the_results": {"doubts": ["C2* on the clean face had the program's warning on its electronic state: unconfirmed nonmagnetic state.", "On a rigid slab the saddle has no imaginary mode, so its lowest one is left out of the rates.", "The top, with the layer, moves an atom of the slab by about 0.76 Å, so it doesn't simply lie on the face as that was cut.", "The clean face's top moves an atom of the slab by 0.88 Å, so it doesn't simply lie on the face as that was cut."]}, "run_times": ["a search for a fragment's layers with the learned potential PET-MAD (74 atoms): 1,195 s on 16 vCPUs (AMD EPYC).", "anneals by molecular dynamics, and relaxations with a learned potential, and not DFT (67 atoms): 94 s on one shared H100.", "relaxations with a learned potential, and not DFT (67 atoms): 1 s on one shared H100.", "rev-vdW-DF2 relaxation of a slab in our DFT code, 4 runs (67 atoms): 42 to 81 s each on 16 vCPUs (AMD EPYC, Intel Xeon).", "rev-vdW-DF2 single point on a slab in our DFT code, with a search for lower electronic states, 3 runs (67 to 69 atoms): 28 to 354 s each on 16 vCPUs (AMD EPYC, Intel Xeon).", "a search for a fragment's poses with the learned potential PET-MAD (66 atoms): 77 s on 16 vCPUs (AMD EPYC).", "a search for a step's saddles with the learned potential PET-MAD, 2 runs (66 to 69 atoms): 445 to 602 s each on 16 vCPUs (AMD EPYC).", "a search for a fragment's poses among spectators with the learned potential PET-MAD (69 atoms): 205 s on 16 vCPUs (AMD EPYC).", "rev-vdW-DF2 search for a saddle and its ends in our DFT code, with the learned potential PET-MAD choosing the steps (69 atoms): 559 s on 16 vCPUs (AMD EPYC).", "r²SCAN+rVV10 single point on a slab in our DFT code, with a search for lower electronic states, 2 runs (67 to 69 atoms): 112 to 193 s each on 16 vCPUs (AMD EPYC, Intel Xeon).", "optB88-vdW single point on a slab in our DFT code, with a search for lower electronic states, 2 runs (67 to 69 atoms): 41 to 53 s each on 16 vCPUs (AMD EPYC, Intel Xeon).", "RPBE single point on a slab in our DFT code, with a search for lower electronic states, 2 runs (67 to 69 atoms): 31 s each on 16 vCPUs (AMD EPYC, Intel Xeon).", "rev-vdW-DF2 force constants of an adsorbate by finite differences in our DFT code (69 atoms): 153 s on 16 vCPUs (AMD EPYC)."]}